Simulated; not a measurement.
{"series": "CHCCH* → CHCC* + H*, on the clean faces of conductors", "what_changes": "the face", "about": "These values are gathered from the members' own records, and the series may have further members that aren't given here. A pair of members is compared in the methods that have both. The methods disagree on it if two put it in opposite orders, each by more than any stated margin, and it's otherwise too close to tell if one is within that margin. Signs are counted likewise. A percentage is null where the mean size is within the margin. Agreement between methods doesn't show that they're right.", "quantities": [{"quantity": "the reaction's energy, in eV", "methods_and_checks": ["Plane-wave PAW DFT. rev-vdW-DF2 made the structures and vibrations, from starts that learned potentials proposed, and r²SCAN+rVV10, optB88-vdW and RPBE are single points on those structures. optB88-vdW is close kin to rev-vdW-DF2, so their agreement shows little, and RPBE has no dispersion, so it binds large fragments too weakly. A star marks what is adsorbed. Each fragment is alone in its cell on a clean face, where a film that grows is crowded and rough. Energies are electronic, with no zero-point energy unless they say so. Against 9 binding energies of H, O and small molecules on Ru, Rh and Ir, derived from measurements, the mean absolute error was 0.33 eV (29% of the mean size) in rev-vdW-DF2, 0.49 (43%) in r²SCAN+rVV10, 0.33 (29%) in optB88-vdW and 0.29 (25%) in RPBE. In rev-vdW-DF2, all of them were too strong. RPBE's error is mostly that of NH₃ and two alkanes, which it binds too weakly or not at all. In rev-vdW-DF2, 7 differences between them of over 0.2 eV (0.61 on average) were 25% off, and 100% had the right sign. So rev-vdW-DF2 missed our pass mark (0.2 eV and 25%, with differences under 50% off and 85% right in sign). Trends between faces are barely tested. No measured case had a halogen, a precursor or a large ligand, or was on Mo or a compound."], "members": [{"member": "CoSi₂(110)", "rev-vdW-DF2": 0.08, "r²SCAN+rVV10": -0.1, "optB88-vdW": 0.15, "RPBE": 0.29}, {"member": "Mo(111)", "rev-vdW-DF2": -0.24, "r²SCAN+rVV10": -0.38, "optB88-vdW": -0.22, "RPBE": -0.21}, {"member": "Mo(321)", "rev-vdW-DF2": -0.49, "r²SCAN+rVV10": -0.57, "optB88-vdW": -0.53, "RPBE": -0.54}, {"member": "RuAl(110)", "rev-vdW-DF2": -0.28, "r²SCAN+rVV10": -0.42, "optB88-vdW": -0.26, "RPBE": -0.22}, {"member": "tetragonal MoSi₂(110)", "rev-vdW-DF2": 0.95, "r²SCAN+rVV10": 0.92, "optB88-vdW": 0.95, "RPBE": 1.01}, {"member": "ε-TaN(10-11)", "rev-vdW-DF2": -0.18, "r²SCAN+rVV10": -0.25, "optB88-vdW": -0.32, "RPBE": -0.21}], "agreement": {"margin": 0.05, "all methods but RPBE": {"on_each_member's_sign": {"agree": 5, "disagree": 1}, "on_each_pair's_order": {"agree": 12, "disagree": 2, "too_close_to_tell": 1}}, "all methods": {"on_each_member's_sign": {"agree": 5, "disagree": 1}, "on_each_pair's_order": {"agree": 12, "disagree": 2, "too_close_to_tell": 1}}, "r²SCAN+rVV10 against rev-vdW-DF2": {"on_each_member's_sign": {"agree": 5, "disagree": 1}, "on_each_pair's_order": {"agree": 14, "disagree": 0, "too_close_to_tell": 1}, "mean_difference": -0.107, "mean_absolute_difference_as_percent_of_the_mean_size": 28.8, "mean_absolute_difference_in_changes_between_members_as_percent_of_their_mean_size": 12.2}, "optB88-vdW against rev-vdW-DF2": {"on_each_member's_sign": {"agree": 6, "disagree": 0}, "on_each_pair's_order": {"agree": 12, "disagree": 2, "too_close_to_tell": 1}, "mean_difference": -0.0117, "mean_absolute_difference_as_percent_of_the_mean_size": 13.1, "mean_absolute_difference_in_changes_between_members_as_percent_of_their_mean_size": 15.0}, "RPBE against rev-vdW-DF2": {"on_each_member's_sign": {"agree": 6, "disagree": 0}, "on_each_pair's_order": {"agree": 12, "disagree": 0, "too_close_to_tell": 3}, "mean_difference": 0.0467, "mean_absolute_difference_as_percent_of_the_mean_size": 19.8, "mean_absolute_difference_in_changes_between_members_as_percent_of_their_mean_size": 19.2}}}, {"quantity": "the barrier, as the rise from the reactants to the highest of them, the top and the products, in eV", "methods_and_checks": ["Plane-wave PAW DFT. rev-vdW-DF2 made the structures and vibrations, from starts that learned potentials proposed, and r²SCAN+rVV10, optB88-vdW and RPBE are single points on those structures. optB88-vdW is close kin to rev-vdW-DF2, so their agreement shows little, and RPBE has no dispersion, so it binds large fragments too weakly. A star marks what is adsorbed. Each fragment is alone in its cell on a clean face, where a film that grows is crowded and rough. Energies are electronic, with no zero-point energy unless they say so. Against 15 barriers of small molecules on Ru, Rh, Ir and NiAl, derived from measurements (three are those of functionals that match molecular beams, one of them RPBE), the mean absolute error was 0.41 eV (46% of the mean size) in rev-vdW-DF2, 0.50 (55%) in r²SCAN+rVV10, 0.35 (39%) in optB88-vdW and 0.16 (18%) in RPBE. On average rev-vdW-DF2 put the 7 from the gas 0.56 eV (77%) too low, the 5 splittings on the surface 0.29 eV (31%) too low and the 3 recombinations 0.28 eV (22%) too high. In rev-vdW-DF2, 29 differences between them of over 0.2 eV (0.87 on average) were 58% off, and 86% had the right sign. So rev-vdW-DF2 missed our pass mark (0.2 eV and 25%, with differences under 50% off and 85% right in sign). RPBE met it. Trends between faces are barely tested. No measured case had a halogen, a precursor or a large ligand, or was on Mo or a silicide."], "members": [{"member": "CoSi₂(110)", "rev-vdW-DF2": 0.76, "r²SCAN+rVV10": 0.75, "optB88-vdW": 0.85, "RPBE": 0.97}, {"member": "Mo(111)", "rev-vdW-DF2": 0.67, "r²SCAN+rVV10": 0.63, "optB88-vdW": 0.73, "RPBE": 0.72}, {"member": "Mo(321)", "rev-vdW-DF2": 0.64, "r²SCAN+rVV10": 0.69, "optB88-vdW": 0.67, "RPBE": 0.66}, {"member": "RuAl(110)", "rev-vdW-DF2": 0.6, "r²SCAN+rVV10": 0.56, "optB88-vdW": 0.63, "RPBE": 0.66}, {"member": "tetragonal MoSi₂(110)", "rev-vdW-DF2": 1.64, "r²SCAN+rVV10": 1.68, "optB88-vdW": 1.71, "RPBE": 1.7}, {"member": "ε-TaN(10-11)", "rev-vdW-DF2": 0.91, "r²SCAN+rVV10": 0.87, "optB88-vdW": 0.8, "RPBE": 0.87}], "agreement": {"margin": 0.05, "all methods but RPBE": {"on_each_member's_sign": {"agree": 6, "disagree": 0}, "on_each_pair's_order": {"agree": 12, "disagree": 1, "too_close_to_tell": 2}}, "all methods": {"on_each_member's_sign": {"agree": 6, "disagree": 0}, "on_each_pair's_order": {"agree": 12, "disagree": 2, "too_close_to_tell": 1}}, "r²SCAN+rVV10 against rev-vdW-DF2": {"on_each_member's_sign": {"agree": 6, "disagree": 0}, "on_each_pair's_order": {"agree": 13, "disagree": 0, "too_close_to_tell": 2}, "mean_difference": -0.00667, "mean_absolute_difference_as_percent_of_the_mean_size": 4.2, "mean_absolute_difference_in_changes_between_members_as_percent_of_their_mean_size": 11.8}, "optB88-vdW against rev-vdW-DF2": {"on_each_member's_sign": {"agree": 6, "disagree": 0}, "on_each_pair's_order": {"agree": 12, "disagree": 0, "too_close_to_tell": 3}, "mean_difference": 0.0283, "mean_absolute_difference_as_percent_of_the_mean_size": 7.5, "mean_absolute_difference_in_changes_between_members_as_percent_of_their_mean_size": 18.9}, "RPBE against rev-vdW-DF2": {"on_each_member's_sign": {"agree": 6, "disagree": 0}, "on_each_pair's_order": {"agree": 12, "disagree": 1, "too_close_to_tell": 2}, "mean_difference": 0.06, "mean_absolute_difference_as_percent_of_the_mean_size": 8.4, "mean_absolute_difference_in_changes_between_members_as_percent_of_their_mean_size": 22.6}}}]}